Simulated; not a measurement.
{"formula": "Cu2ZnSiTe2Se2", "space_group": "Fmm2", "property": "relaxed structure and formation energy", "method": {"name": "r²SCAN", "program": "dft", "known_error": "On compounds other than oxides and halides in our tests, it missed measured formation enthalpies by 0.06 eV per atom and volumes by 1.6% on average. Its competing phases and elements may have used one too. Put on one zero, their energies agreed within 0.13 meV per atom in nine of ten, but about one magnetic run in fifty ended in another state."}, "notes": ["A learned potential took the relaxation's first steps, and DFT finished it. No distortion of lower symmetry was looked for, except any that an order of spins or orbitals brings, so the crystal may be unstable against one.", "The values with spin–orbit coupling rest on a further run, with no atom moved. All the others leave it out.", "The hull is built from a list of measured and predicted phases of these elements, in the same method. Most of those were relaxed by a learned potential and then loosely by DFT, which in a few left the potential's cell as it was.", "In our tests the cohesive energies of 22 transition metals missed by 0.4 eV per atom on average, and a compound carries its elements' errors in proportion.", "The formation energy is relative to fcc Cu, hcp Zn, diamond Si, trigonal Te and trigonal Se.", "Our list of phases has no other structure of this formula, so none was compared.", "r²SCAN puts Cu's and Ag's filled d levels too high, so such a compound's gap is typically 0.6 to 1.1 eV too narrow, and can close."], "caution": "Some of these results are doubtful; see the notes after them.", "values": {"formation_energy_eV_per_atom": -0.333, "energy_above_hull_meV_per_atom": 48, "cohesive_energy_eV_per_atom": 3.27, "band_gap_eV": 0.35, "gap_is_direct": false, "least_direct_gap_eV": 0.45, "density_g_per_cm3": 5.53, "volume_Å3_per_atom": 23.8, "magnetic_order": "none", "formation_energy_with_spin_orbit_eV_per_atom": -0.327, "band_gap_with_spin_orbit_eV": 0.3, "least_direct_gap_with_spin_orbit_eV": 0.42, "dimensions_of_bonding": 3, "is_polar": true, "nearest_neighbours_Å": {"Si–Se": 2.34, "Cu–Se": 2.41, "Si–Te": 2.52, "Zn–Se": 2.54}, "neighbours": {"Cu": "2 Se at 2.41 Å and 2 Te at 2.55 Å [CuSe₂Te₂ tetrahedron, angles 105 to 117°]", "Zn": "2 Se at 2.54 Å and 2 Te at 2.63 Å [ZnSe₂Te₂ tetrahedron, angles 107 to 115°]", "Si": "2 Se at 2.34 Å and 2 Te at 2.52 Å [SiSe₂Te₂ tetrahedron, angles 104 to 111°]", "Te": "1 Si at 2.52 Å, 2 Cu at 2.55 Å and 1 Zn at 2.63 Å", "Se": "1 Si at 2.34 Å, 2 Cu at 2.41 Å and 1 Zn at 2.54 Å"}, "shortest_distances_of_other_pairs_Å": {"Cu–Zn": 3.9, "Cu–Si": 3.9}, "lowest_mixture_of_other_formulas": [{"formula": "Cu3SiTe4", "space_group": "I-42m", "share_of_atoms": 0.438, "formation_energy_eV_per_atom": -0.135, "structure_is_from": "Alexandria"}, {"formula": "ZnSe", "space_group": "F-43m", "share_of_atoms": 0.25, "formation_energy_eV_per_atom": -0.851, "structure_is_from": "the Materials Project"}, {"formula": "SiSe2", "space_group": "P2_1/c", "share_of_atoms": 0.188, "formation_energy_eV_per_atom": -0.526, "structure_is_by_analogy": true}, {"formula": "Cu7Te4", "space_group": "P-3m1", "share_of_atoms": 0.086, "formation_energy_eV_per_atom": -0.081, "structure_is_from": "OQMD"}, {"formula": "Cu4Si", "space_group": "P2_13", "share_of_atoms": 0.039, "formation_energy_eV_per_atom": -0.081, "structure_is_from": "our own calculations"}], "energy_above_that_mixture_meV_per_atom": 48}, "structure": {"cell": {"a": 8.094, "b": 8.215, "c": 11.456}, "sites": [["Cu", "8b", 0.25, 0.25, 0], ["Zn", "4a", 0, 0, 0.2297], ["Si", "4a", 0, 0, 0.7298], ["Te", "8c", 0, 0.2421, 0.8653], ["Se", "8d", 0.2351, 0, 0.6103]], "relaxed_in": "r²SCAN", "before_relaxation": {"source": "a calculated one from the Open Quantum Materials Database", "space_group": "Fmm2", "cell": {"a": 8.163, "b": 8.283, "c": 11.542}, "sites": [["Cu", "8b", 0.25, 0.25, 0], ["Zn", "4a", 0, 0, 0.2301], ["Si", "4a", 0, 0, 0.7299], ["Te", "8c", 0, 0.2419, 0.8658], ["Se", "8d", 0.2356, 0, 0.6098]]}}, "notes_on_the_results": {"notes": ["With a gap as narrow as this crystal's, r²SCAN can put the wrong valley lowest, as it does in Ge.", "Through its 2 Te and 2 Se, Cu shares corners with 4 Cu (Cu–Te/Se–Cu 105 to 117°), 4 Zn and 4 Si. Through its 2 Te and 2 Se, Zn shares corners with 8 Cu and 4 Si. Through its 2 Te and 2 Se, Si shares corners with 8 Cu and 4 Zn.", "The SiSe₂ in the mixture lies 9 meV per atom below a measured form, which is in space group Ibam (COD 2107125).", "No moments survive from a start with parallel spins.", "The band gap is indirect, from Γ to the zone-boundary point k = (1, 0, 0). The least direct gap lies at the zone-boundary point k = (1, 0, 0). Here k is in the reciprocal axes of the conventional cell.", "Spin–orbit coupling changes the gap by at most a third, and on average narrows the direct gaps by under a third of the least one, so the bands are taken not to be inverted by it."]}, "run_times": {"relaxation_and_ground_state": ["The learned potential PET-MAD, first guess at the structure, which DFT may not use (8 atoms): 12 s on 4 vCPUs (Intel Xeon).", "r²SCAN single point, 6 runs (8 atoms): from 8 s (75 k-points) to 20 s (200 k-points) on 4 vCPUs (AMD EPYC), summing to 81 s.", "r²SCAN relaxation (8 atoms, 96 k-points, 6 steps): 25 s on 4 vCPUs (AMD EPYC).", "r²SCAN single point with band energies, 2 runs (8 atoms, 128 k-points): 12 s (bands at 8 k-points) and 32 s (bands at 110 k-points) on 4 vCPUs (AMD EPYC).", "r²SCAN+SOC single point with band energies, 2 runs (8 atoms, 75 k-points): 14 s (bands at 7 k-points) and 18 s (with a search for the band edges over many further k-points) on 16 vCPUs (AMD EPYC).", "Together these used 19 vCPU-minutes."]}}